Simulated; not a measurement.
{"step": "Si2H6* → SiH3SiH2* + H*", "covered_by": "CH2CHCH2*, 7 in the cell, or 6.3 a nm²", "face": "CoSi₂(111)", "about": "Part of a network of reactions for the thermal atomic layer deposition of CoSi2 on itself. The slab was cut from the crystal at rev-vdW-DF2's lattice (a = 5.349 Å), and is 10.7 Å thick, with its lowest 50% of atoms held and Si outermost. In rev-vdW-DF2 it had the lowest surface energy of 18 endings of 9 low-index faces that aren't polar, each in its smallest cell, at chemical potentials midway between those of the film's equilibria with its two neighbouring solids. In rev-vdW-DF2's tests of this slab with Cl, CO and an adatom, a finer k-mesh than the energies' moved an energy of adsorption by up to 0.02 eV (1.6%), a wider cell (where the site was the same) by 0.01 eV (1.2%), and more held layers by 0.09 eV (7.5%), where the percentages are of those energies' mean size.", "method": "Plane-wave PAW DFT in our DFT code. rev-vdW-DF2 made the structures and vibrations, from starts that learned potentials proposed, and r²SCAN+rVV10, optB88-vdW and RPBE are single points on those structures. optB88-vdW is close kin to rev-vdW-DF2, so their agreement shows little. RPBE has no dispersion, so it binds large fragments too weakly, to the slab and to each other. A star marks what is adsorbed. Energies are electronic, with no zero-point energy unless they say so. PET-MAD ran with D3 dispersion. The slab is Co36Si72, with its lowest 54 atoms held, in a cell of 1.12 nm² by 30 Å, with a dipole correction. Its k-mesh is 2×2 shifted for structures and 3×3 shifted for energies, which are extrapolated from a Gaussian smearing of 0.2 eV. Each energy had a search for lower electronic states. rev-vdW-DF2's also tested for a magnet, and the other methods have spin only where it found one. In a bond or a structure the slab's atoms are marked (s) and the layer's (l), and z is from the slab's highest atom under the layer alone. Atoms count as bonded within 1.22 times the sum of their covalent radii plus 0.1 Å, and hollows of different stacking aren't told apart. Wavenumbers are with the slab held still, so by the reduced mass the stretch of a bond to one of its atoms is too low, by up to about half where that atom is much the lighter. The layer is held still too, so the stretch of a heavy atom's bond to one of its light atoms can be several times too low. The layer's copies are spectators, and whatever the equation names is added to them. Every structure has that same count, which stay whole on the slab but are arranged anew, and its energy is taken against the layer alone, as its own search arranged it, which needn't be the lowest way. What is added can squeeze the spectators into the rest of a small cell, which can cost more than on a wide face at this coverage. Only a metal atom that is added, bare or in a complex, may bond to spectators, and not if one of its ligands is their like. Any other bond to one counts as another species, and so as another step. Whether such a layer would form, or last at a process's temperature, isn't tested here. Each reactant and product is at its lowest found, in a cell of its own with the whole layer. But Si2H6* was sought by landing the free molecule, so a lower form may lie behind a barrier. A path may pass through such a form, and the values still count from the given one.", "the_layer_alone_in_rev-vdW-DF2": {"copies_by_their_bonds": {"C to 1 Si": 5, "C to 1 Co; C to 1 Si (×2)": 2}, "it_rebuilds_the_face": "It moves atoms of the slab by up to about 0.9 Å."}, "search": "The learned potential PET-MAD began 18 scans and 40 guesses with the bonds half made, tried tops in 112 further arrangements of the spectators, and refined the lowest. DFT tried 2 of its lowest paths, and a lower one may exist. Moves between sites, of the spectators too, are taken to be faster than the step.", "known_errors": ["Against 15 barriers of small molecules on Ru, Rh, Ir and NiAl, derived from measurements (three are those of functionals that match molecular beams, one of them RPBE), the mean absolute error was 0.41 eV (46% of the mean size) in rev-vdW-DF2, 0.50 (55%) in r²SCAN+rVV10, 0.35 (39%) in optB88-vdW and 0.16 (18%) in RPBE. On average rev-vdW-DF2 put the 7 from the gas 0.56 eV (77%) too low, the 5 splittings on the surface 0.29 eV (31%) too low and the 3 recombinations 0.28 eV (22%) too high. In rev-vdW-DF2, 29 differences between them of over 0.2 eV (0.87 on average) were 58% off, and 86% had the right sign. So rev-vdW-DF2 missed our pass mark (0.2 eV and 25%, with differences under 50% off and 85% right in sign). RPBE met it. Trends between faces are barely tested. No measured case had a halogen, a precursor or a large ligand, or was on Mo or a silicide.", "That check is of clean faces. Among spectators only two values were checked, water's binding among O on Ru and CO's barrier to burning among O on Rh (with 0.44 of a layer, against the measured 0.5), and the mean absolute error was 0.18 eV (20% of the mean size) in rev-vdW-DF2, 0.33 (37%) in r²SCAN+rVV10, 0.18 (21%) in optB88-vdW and 0.27 (30%) in RPBE. These are too few for a pass.", "A lower arrangement may exist. A fragment that is no step's reactant has seldom had such a start.", "Of 161 random states and tops on covered faces, a search twice as long from another seed found one lower by over 0.1 eV for 29 (18%), by 1.12 eV at most, and only a higher one for 25. It found one for 1 of the 2 that had none.", "In 14 random cases with no spin in the narrower cells, VASP's r²SCAN+rVV10 gave the saddles' heights over their two ends within 0.008 eV of this program's on average (1.0% of their mean size), and 0.04 eV at worst."], "outcome": "The top is a saddle that was converged on DFT's forces, with a negative curvature along its mode. DFT relaxations from its two sides gave the structures before and after it. Those could stop at 0.05 eV/Å, so either may be a shelf and no true minimum.", "top_above_the_reactants_eV": {"covered": {"rev-vdW-DF2": 2.08, "r²SCAN+rVV10": 2.28, "optB88-vdW": 2.07, "RPBE": 2.63, "range": "0.56 eV, 25% of their mean size (0.21 eV without RPBE)"}}, "top_above_the_free_molecule_eV": {"covered": {"rev-vdW-DF2": 1.71, "r²SCAN+rVV10": 1.92, "optB88-vdW": 1.56, "RPBE": 2.82, "range": "1.26 eV, 63% of their mean size (0.36 eV without RPBE)", "signs": "agree"}}, "top_above_the_products_eV": {"covered": {"rev-vdW-DF2": 1.25, "r²SCAN+rVV10": 1.58, "optB88-vdW": 1.2, "RPBE": 1.06, "range": "0.52 eV, 41% of their mean size (0.38 eV without RPBE)"}}, "reaction_energy_eV": {"covered": {"rev-vdW-DF2": 0.83, "r²SCAN+rVV10": 0.7, "optB88-vdW": 0.87, "RPBE": 1.57, "range": "0.87 eV, 88% of their mean size (0.17 eV without RPBE)", "signs": "agree"}, "clean": {"rev-vdW-DF2": -1.43, "r²SCAN+rVV10": -2.02, "optB88-vdW": -1.06, "RPBE": -1.11}}, "rates": {"about": "By transition-state theory, at kT/h over the highest in free energy of the top and the two sides, with no tunnelling, diffusion or count of equivalent paths. Where two fragments meet, a constant is per site, and is to be multiplied by both coverages. The adsorbate's atoms vibrate harmonically on a rigid slab, with imaginary modes and those under 50 cm⁻¹ raised to that, which understates the entropy of what is loosely bound. They leave out the layer's own vibrations and the entropy of its arrangements.", "°C": [200, 300, 400], "forward": {"rev-vdW-DF2_zero_point_change_to_the_top_eV": -0.04, "rev-vdW-DF2_prefactor_over_the_top_at_300_°C_per_s": "1.0e+11", "log10_rate_constant_per_s": {"rev-vdW-DF2": [-10.7, -6.9, -4.3], "r²SCAN+rVV10": [-12.8, -8.6, -5.7], "optB88-vdW": [-10.6, -6.8, -4.2], "RPBE": [-16.5, -11.7, -8.4], "range": [5.9, 4.9, 4.2], "range_without_RPBE": [2.2, 1.8, 1.5]}}, "backward": {"rev-vdW-DF2_zero_point_change_to_the_top_eV": -0.06, "rev-vdW-DF2_prefactor_over_the_top_at_300_°C_per_s": "1.7e+13", "log10_rate_constant_per_s": {"rev-vdW-DF2": [0.5, 2.7, 4.3], "r²SCAN+rVV10": [-3.0, -0.2, 1.9], "optB88-vdW": [1.0, 3.2, 4.7], "RPBE": [2.6, 4.4, 5.8], "range": [5.6, 4.6, 3.9], "range_without_RPBE": [4.0, 3.4, 2.8]}}, "from_the_gas": {"about": "Of an ideal gas that is trapped at every collision, and then either leaves or takes this step, on 15 sites a nm². It assumes a free way to where the path begins, which may be a ready hole in the layer, so the real chance may be orders of magnitude lower.", "collisions_per_site_and_s_at_10_Pa": [10000.0, 9300.0, 8600.0], "log10_chance_per_collision_if_the_way_in_is_free": {"rev-vdW-DF2": [-22.0, -18.8, -16.4], "r²SCAN+rVV10": [-24.3, -20.7, -18.0], "optB88-vdW": [-20.4, -17.4, -15.3], "RPBE": [-33.8, -28.5, -24.7], "range": [13.4, 11.1, 9.4], "range_without_RPBE": [3.9, 3.3, 2.7]}}}, "in_rev-vdW-DF2": {"apart": {"Si2H6*": "it lies clear of the slab", "H*": "H to 1 Co", "SiH3SiH2*": "Si to 1 Si"}, "along_the_path": {"before": {"eV_against_the_top_on_the_structures_mesh": -2.02, "parting_Si1–H2_Å": 1.49, "bonded": "it lies clear of the slab"}, "top": {"eV_against_the_top_on_the_structures_mesh": 0.0, "parting_Si1–H2_Å": 2.38, "bonded": "H to 1 Si"}, "after": {"eV_against_the_top_on_the_structures_mesh": -0.03, "parting_Si1–H2_Å": 2.92, "bonded": "H to 1 Si"}}, "at_the_top": {"bonds_to_the_slab_Å": {"H2–Si(s)": [1.6]}, "own_bonds_Å": {"Si1–H3": 1.51, "Si1–H4": 1.5, "Si1–Si5": 2.35, "Si5–H6": 1.49, "Si5–H7": 1.5, "Si5–H8": 1.5}, "bader_charge_e": -0.47, "bader_charges_e": {"Si1": 1.32, "H2": -0.51, "H3": -0.64, "H4": -0.63, "Si5": 1.93, "H6": -0.64, "H7": -0.64, "H8": -0.65}, "work_function_eV": {"the_layer_alone": 4.17, "with_it": 4.33}, "wavenumbers_cm-1": "83i 50 77 100 114 180 262 408 445 459 609 654 786 823 885 910 919 970 1231 2069 2120 2124 2133 2159", "to_the_nearest_spectators_Å": ["H2–H(l) 2.13", "Si1–H(l) 2.28", "H4–H(l) 2.57"], "structure_Å": "Si1 0.00 0.00 3.85; H2 0.27 0.62 1.57; H3 -1.03 -1.08 4.09; H4 1.34 -0.61 4.14; Si5 -0.51 1.66 5.43; H6 0.72 2.35 5.93; H7 -1.22 1.04 6.60; H8 -1.43 2.70 4.85; Si(s) -0.19 0.90 0.06; H(l) 2.11 1.65 1.91; H(l) -0.55 -0.88 1.82; H(l) 3.32 -2.21 4.50"}}, "notes": ["On the clean face, the Si–H distance is already 2.05 Å in the minimum before the saddle, which is past what counts as a bond. ", "Where a top lies below the reactants or the products, the barrier is only the rise to the higher of those.", "In RPBE the reactant lies above the free molecule at this structure, so barriers and rates from that state mean little there."], "doubts": ["Some of these results are doubtful; see the notes after them."], "notes_on_the_results": {"doubts": ["Si2H6*, with the layer, moves an atom of the slab by about 0.92 Å, so it doesn't simply lie on the face as that was cut.", "H*, with the layer, moves an atom of the slab by about 0.91 Å, so it doesn't simply lie on the face as that was cut.", "SiH3SiH2*, with the layer, moves an atom of the slab by about 0.97 Å, so it doesn't simply lie on the face as that was cut.", "SiH3SiH2* on the clean face is 0.34 eV higher in rev-vdW-DF2 in the lowest pose found with no bond past the usual limit.", "The top, with the layer, moves an atom of the slab by about 0.89 Å, so it doesn't simply lie on the face as that was cut.", "In rev-vdW-DF2 the minimum just after the top is shallow, and lies about 1.22 eV above the products' own states. The way on from there wasn't followed, so the barrier may be too low.", "Past the top one product has yet to bond to the surface. DFT didn't follow the rest of the way, so the barrier may be too low."]}, "run_times": ["a search for a fragment's layers with the learned potential PET-MAD (196 atoms): 9,457 s on 16 vCPUs (AMD EPYC).", "anneals by molecular dynamics, and relaxations with a learned potential, and not DFT (164 atoms): 122 s on one shared H100.", "relaxations with a learned potential, and not DFT (164 atoms): 2 s on one shared H100.", "rev-vdW-DF2 relaxation of a slab in our DFT code, 5 runs (164 atoms): 166 to 302 s each on 16 vCPUs (AMD EPYC).", "rev-vdW-DF2 single point on a slab in our DFT code, with a search for lower electronic states, 3 runs (164 to 172 atoms): 62 to 1,059 s each on 16 vCPUs (AMD EPYC).", "a search for a fragment's poses with the learned potential PET-MAD (116 atoms): 354 s on 16 vCPUs (AMD EPYC).", "a search for a step's saddles with the learned potential PET-MAD, 2 runs (116 to 172 atoms): 3,237 to 6,145 s each on 16 vCPUs (AMD EPYC).", "a search for a fragment's poses among spectators with the learned potential PET-MAD (172 atoms): 1,962 s on 16 vCPUs (AMD EPYC).", "rev-vdW-DF2 search for a saddle and its ends in our DFT code, with the learned potential PET-MAD choosing the steps (172 atoms): 1,333 s on 16 vCPUs (AMD EPYC).", "r²SCAN+rVV10 single point on a slab in our DFT code, with a search for lower electronic states, 2 runs (164 to 172 atoms): 195 to 289 s each on 16 vCPUs (AMD EPYC).", "optB88-vdW single point on a slab in our DFT code, with a search for lower electronic states, 2 runs (164 to 172 atoms): 69 to 96 s each on 16 vCPUs (AMD EPYC).", "RPBE single point on a slab in our DFT code, with a search for lower electronic states, 2 runs (164 to 172 atoms): 58 to 72 s each on 16 vCPUs (AMD EPYC).", "rev-vdW-DF2 force constants of an adsorbate by finite differences in our DFT code, 2 runs (172 atoms): 417 to 446 s each on 16 vCPUs (AMD EPYC)."]}